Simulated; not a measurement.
{"property": "binding of a point defect to a dislocation", "host": "GaP", "host_structure": "zinc-blende", "dislocation": "perfect 60° dislocation", "burgers_vector": "1/2⟨110⟩, 3.86 Å long", "line": "⟨110⟩", "glide_plane": "{111}", "core": "P core", "form": "glide set, with a 5/7 ring and a single period (rings as seen along the line)", "defect": "Zn in place of Ga", "series": ["Substitutes for Ga, and its vacancy, at the perfect 60° dislocation (P core) in GaP, by defect", "Zn in place of Ga at the dislocations of GaP, by dislocation"], "definition": "The defect's energy in the perfect crystal less that at its best place found at the core, each over the same cell without it, so that a positive value means attraction. The defect is defined by the atoms added and removed, and may take any shape. The main value has the Fermi level at the middle of each method's own gap, and on each side the charge that HSE06 makes stable there, among those found. The cores' own bands keep their filling.", "cell": "A periodic cell of 576 atoms, 15.4 Å long along the line, has two straight dislocations of opposite sign. Each lies 19 Å from the nearest other, and the cell was strained to cancel its mean stress, except along the line. They were begun undissociated, and the cell is too small for widely split partials. The two cores are chemically unlike, and can carry opposite charges, which shifts each one's electrostatic potential. One dislocation takes the defect.", "method": "Plane-wave PAW DFT in our DFT code, at 0 K, with no vibrations or spin–orbit coupling. Every run has a cutoff of 330 eV (the middle of its fade, and below the program's default for many elements) and Gaussian smearing of 0.01 eV. r²SCAN relaxed the structures, at its own lattice. The values in HSE06 and a dielectric-dependent r²SCAN hybrid (10.7% exact exchange, which is 1/ε∞ in r²SCAN) are single points on those. Each supercell's energy follows our DFT code's search for lower electronic states, magnetic ones included. The reference is a perfect supercell of 576 atoms with the same length along the line. Forces are under 0.02 eV/Å, at the k-point (¼, ¼, ¼). Charged cells have Kumagai and Oba's correction, with r²SCAN's static permittivity (a mean of 11.4), and the two cells are aligned by the potential at the atoms farthest from the cores. A charge counts only where our own test finds its carriers bound to the defect, and not spread through the cell or along a core. A carrier that only a hybrid's own relaxation would trap is missed.", "search": "At the core the learned potential PET-MAD made 57 relaxations, from unlike sites and from random leaps. At each charge of the main search another learned potential relaxed 37 starts. DFT relaxed 28 structures: the lowest of those and some sites picked for their strain or bonding, and at other charges its own lowest and some with a bond opened. The perfect crystal was searched likewise, with 3 in DFT.", "known_errors": "This kind of calculation missed its small check against measurements. In Si, r²SCAN binds neutral O 44% and neutral B 90% more strongly than measured, and neutral Au 53% more weakly, though measurements average over sites. A weaker check of sites, mostly against images of nitride alloys, passed with 9 of 10: in eight cases in GaN, AlN and diamond (four from one experiment) r²SCAN puts the solute on the observed side of the core, as its size alone would, and in GaN it picks the dislocation that gathers more Al, but not the one that gathers more Mg. Binding energies in other hosts, and the charge levels, are unchecked. In 15 repeats, a cell with 1.8 times the atoms changed r²SCAN's binding by 0.025 eV (3%) on average, and by up to 0.08 eV (20%) for a charged dopant in GaAs. In 5, a longer line changed it by 0.016 eV (1%) on average. In 29 random cases, two searches from different seeds, one twice as wide and neither with exchanges of atoms, gave main values within 0.05 eV in 25. For a vacancy and an interstitial in SiC they differed by 0.6 and 0.7 eV (19 and 66%). In 6 cases the energy at some charge differed by over 0.1 eV, so the other charges and the levels are less sure. On 67 bindings in 14 semiconductors, r²SCAN in VASP differed by 0.024 eV (2%) on average, and at most by 0.18 eV (43%), for Cu in InP. That leaves out five in which VASP ended in another spin state, and those in which it gave no value. In 58 tests of r²SCAN, PBEsol and RPBE on small cells, these settings gave forces within 0.5% of those at 600 eV with the default cores.", "doubts": ["A charged defect's binding here includes the electrostatic potential of a charged line, which depends on the distance to the other core, and in a real crystal on its screening."], "charge": {"at_the_core": -1, "in_the_perfect_crystal": -1}, "binding_energy_eV": {"r²SCAN": 0.24, "HSE06": 0.27, "dielectric-dependent r²SCAN hybrid": 0.26}, "agreement": "All find attraction. They span 0.03 eV, or 12% of their mean size.", "by_charge": {"+3": {"r²SCAN at the core": "4 P at 2.37–2.52 Å, 0.0 μB, but not stable while the clean core is neutral, so the core itself may hold these carriers", "r²SCAN in the perfect crystal": "not calculated"}, "+1": {"r²SCAN at the core": "4 P at 2.34–2.46 Å, 0.0 μB", "r²SCAN in the perfect crystal": "leaves holes in a band"}, "0": {"r²SCAN at the core": "4 P at 2.37–2.54 Å, 1.0 μB", "r²SCAN in the perfect crystal": "leaves holes in a band"}, "−1": {"r²SCAN at the core": "4 P at 2.37–2.52 Å, 0.0 μB", "r²SCAN in the perfect crystal": "4 P at 2.35 Å, 0.0 μB", "binding_eV": {"r²SCAN": 0.24, "HSE06": 0.27}}}, "charge_levels": {"about": "Transitions between the charges that count, in eV above the perfect crystal's valence edge, so with no shallow, hydrogen-like ones. HSE06 has only the charges that r²SCAN makes stable, or nearly so, in or near its gap, at the core or in the crystal. The core's are given only within the window in which the clean core stays neutral, as judged by the clean array's bands and by opening or forming a bond to trap two carriers, with like trials of one. Here it's narrowed by a deeper trap, which separate runs found by relaxing a guest's charged form without the guest.", "r²SCAN": {"crystal's_gap": 1.85, "in_the_perfect_crystal": "none found", "window": [0.46, 1.11], "at_the_core": {"+1/−1": 0.72}, "binding_eV_with_the_Fermi_level_at_the_window's_ends": [0.76, 0.24]}, "HSE06": {"crystal's_gap": 2.23, "in_the_perfect_crystal": "none found", "window": [0.76, 1.51], "at_the_core": {"+1/−1": 1.02}, "binding_eV_with_the_Fermi_level_at_the_window's_ends": [0.79, 0.27]}}, "by_place": {"about": "r²SCAN's binding at each unlike place that it relaxed, with the charge −1 there and in the perfect crystal.", "columns": ["x from the core's middle (Å)", "y", "the clean site's volume (% over the crystal's)", "nearest atoms", "binding (eV)"], "rows": [[1.0, 3.7, 10.9, "4 P at 2.37–2.52 Å", 0.24], [-2.5, 3.9, 5.0, "4 P at 2.38–2.46 Å", 0.1], [-2.0, 0.7, -1.5, "4 P at 2.33–2.44 Å", 0.03], [-8.0, 10.3, 0.2, "4 P at 2.35–2.36 Å", -0.02, "between the dislocations"], [2.8, 0.7, 1.0, "4 P at 2.30–2.53 Å", -0.16], [1.3, -2.5, -6.5, "4 P at 2.30–2.34 Å", -0.39], [-2.0, 0.8, -1.5, "4 P at 2.30–2.48 Å", -0.46], [2.9, 0.8, 1.0, "4 P at 2.36–2.40 Å", -0.62]]}, "structures_in_r²SCAN": {"about": "Of the main states. Atoms are given in Å from the guest, with z along the line, and at the core y normal to {111}. The crystal's nearest neighbours are 2.36 Å apart. A Löwdin charge depends on its basis, and suits only a comparison of the two places.", "clean_core": {"period_ang": 3.86, "in_7.71_ang_of_line": {"rings_of_3_4_5_or_7_atoms": {"5": 2, "7": 6}, "atoms_without_their_four_usual_neighbours": {"P bonded to 2 Ga and 1 P": 2, "P bonded to 3 Ga and 1 P": 2}}, "shortest_and_longest_bonds_ang": {"Ga–P": [2.29, 2.52], "P–P": [2.21, 2.21]}, "least_and_greatest_bond_angle_deg": [85, 137]}, "at_the_core": {"ang_from_the_core's_middle": 3.9, "side": "away from the extra half-plane (stretched)", "clean_site's_Voronoi_volume_percent_over_the_crystal's": 10.9, "clean_site's_neighbours": {"P": 4}, "electron's_potential_energy_at_the_clean_site_over_the_far_atoms'_eV": -0.19, "nearest_atoms": "4 P at 2.37–2.52 Å", "ang_off_its_site": 0.01, "host_atoms_that_moved_over_0.3_bonds": 0, "Lowdin_charge_e": 1.25, "moment_added_to_the_cell_muB": 0.0, "charge_correction_eV": 0.06, "atoms": ["Zn 0.00 0.00 0.00", "P 1.27 -0.70 -1.88", "P 1.29 -0.70 1.95", "P -0.02 2.46 -0.03", "P -2.42 -0.69 -0.14", "Ga 0.05 -0.01 3.83", "Ga 0.05 -0.01 -3.83", "Ga 1.71 -3.04 -1.79", "Ga 3.48 0.17 -1.81", "Ga -3.54 0.15 1.76", "Ga -1.13 3.32 1.86", "Ga 2.19 3.35 0.04", "Ga -1.13 3.32 -1.95", "Ga 3.49 0.17 2.07", "Ga 1.73 -3.04 2.09", "Ga -3.54 0.15 -2.04", "P -0.24 -3.97 -0.98"]}, "in_the_perfect_crystal": {"nearest_atoms": "4 P at 2.35 Å", "ang_off_its_site": 0.0, "host_atoms_that_moved_over_0.3_bonds": 0, "Lowdin_charge_e": 1.29, "moment_added_to_the_cell_muB": 0.0, "charge_correction_eV": 0.07, "atoms": ["Zn 0.00 0.00 0.00", "P 1.11 -0.78 1.92", "P 1.11 -0.78 -1.92", "P 0.00 2.35 0.00", "P -2.22 -0.78 0.00", "Ga 0.02 -0.01 3.83", "Ga 2.19 3.15 0.00", "Ga 1.12 -3.12 1.94", "Ga 0.02 -0.01 -3.84", "Ga -2.24 -3.12 0.00", "Ga 3.31 -0.02 1.94", "Ga -1.10 3.15 1.90", "Ga 1.12 -3.12 -1.94", "Ga -1.10 3.15 -1.90", "Ga -3.33 -0.01 1.90", "Ga 3.31 -0.01 -1.94", "Ga -3.33 -0.01 -1.90"]}}, "run_times": ["r²SCAN relaxation of the host alone in the dipole's cell, with a search for lower electronic states, in our DFT code (576 atoms): 45 s on one H100.", "a search of a defect's sites and shapes, with the learned potential PET-MAD, 2 runs (576 atoms): 125 to 285 s each on 16 vCPUs (AMD EPYC, Intel Xeon).", "r²SCAN relaxation of the defect in the dipole's cell, with a search for lower electronic states, in our DFT code, 28 runs (576 atoms): 42 to 155 s each on one H100.", "relaxations with a learned potential, and not DFT, 7 runs (576 atoms): 4 to 16 s each on one shared H100.", "r²SCAN relaxation of the host after the guest has left, in the dipole's cell, with a search for lower electronic states, in our DFT code, 8 runs (576 atoms): 42 to 74 s each on one H100.", "HSE06 single point of the defect in the dipole's cell, with a search for lower electronic states, in our DFT code, 3 runs (576 atoms): 86 to 88 s each on one H100.", "HSE06 single point of the host alone in the dipole's cell, with a search for lower electronic states, in our DFT code (576 atoms): 85 s on one H100.", "r²SCAN relaxation of carriers that the clean core traps, in the dipole's cell, with a search for lower electronic states, in our DFT code, 8 runs (576 atoms): 46 to 149 s each on one H100.", "HSE06 single point of carriers that the clean core traps, in the dipole's cell, with a search for lower electronic states, in our DFT code, 2 runs (576 atoms): 87 to 97 s each on one H100.", "dielectric-dependent r²SCAN hybrid single point of the defect in the dipole's cell, with a search for lower electronic states, in our DFT code (576 atoms): 129 s on one H100.", "dielectric-dependent r²SCAN hybrid single point of the host alone in the dipole's cell, with a search for lower electronic states, in our DFT code (576 atoms): 116 s on one H100.", "r²SCAN relaxation of the host alone in the perfect supercell, with a search for lower electronic states, in our DFT code (576 atoms): 35 s on one H200.", "r²SCAN relaxation of the defect in the perfect supercell, with a search for lower electronic states, in our DFT code (576 atoms): 40 s on one H100.", "r²SCAN relaxation of the defect in the perfect supercell, with a search for lower electronic states, in our DFT code, 2 runs (576 atoms): 55 to 92 s each on one H200.", "HSE06 single point of the defect in the perfect supercell, with a search for lower electronic states, in our DFT code (576 atoms): 83 s on one H200.", "HSE06 single point of the host alone in the perfect supercell, with a search for lower electronic states, in our DFT code (576 atoms): 79 s on one H200.", "dielectric-dependent r²SCAN hybrid single point of the defect in the perfect supercell, with a search for lower electronic states, in our DFT code (576 atoms): 113 s on one H200.", "dielectric-dependent r²SCAN hybrid single point of the host alone in the perfect supercell, with a search for lower electronic states, in our DFT code (576 atoms): 112 s on one H200."]}